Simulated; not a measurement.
{"formula": "Zr4V3WFe4", "space_group": "Amm2", "property": "plasma frequency and Fermi velocity", "method": {"name": "r²SCAN", "program": "The DFT code and BoltzTraP2 26.3.1", "known_error": "In our tests on 28 metals, its plasma frequencies missed the measured ones by 13% in the median and were mostly too high, most of all in the magnets Fe and FeSn, at 1.7 and 2.6 times the measured."}, "notes": ["BoltzTraP2 interpolated the bands from 732 irreducible k-points. The sums over the Fermi surface are at 300 K, without spin–orbit coupling. The plasma frequency is Drude's, unscreened. All electrons are taken to have one mean free path λ, which isn't calculated. Correlations that make electrons heavier are left out.", "These are the figures of the magnetic order that is given, and can change much with that order.", "The remaining notes are on the crystal's structure and ground state.", "r²SCAN puts the magnetic metals Cr, Fe and Co too low in energy beside many of their compounds, so one that has been made can seem unstable, most of all where that element is among its competing phases.", "r²SCAN can give a metal moments that are too large, or that the real one lacks, and can choose the wrong order."], "structure": {"cell": {"a": 8.442, "b": 5.151, "c": 8.858}, "sites": [["Zr", "4c", 0.1855, 0, 0], ["Zr", "4c", 0.3059, 0, 0.3307], ["V", "2a", 0, 0, 0.506], ["V", "4e", 0.5, 0.2508, 0.5813], ["W", "2b", 0.5, 0, 0.834], ["Fe", "4c", 0.2446, 0, 0.6662], ["Fe", "4d", 0, 0.2483, 0.255]], "relaxed_in": "r²SCAN", "starting_structure": "a calculated one, made by putting other elements into a structure from the Materials Project or the Crystallography Open Database and relaxing it with the learned potential PET-OMat"}, "values": {"plasma_frequency_eV": 1.92, "rms_fermi_velocity_1e5_m_per_s": 1.79, "resistivity_times_mean_free_path_1e-16_ohm_m2": 25.9, "lowest_plasma_frequency_eV": 0.83, "highest_plasma_frequency_eV": 2.57, "resistivity_times_mean_free_path_along_best_axis_1e-16_ohm_m2": 16.1, "resistivity_times_mean_free_path_along_worst_axis_1e-16_ohm_m2": 104}, "ground_state": {"method": "r²SCAN", "program": "dft", "energy_above_hull_meV_per_atom": 19, "magnetic_order": "antiferromagnetic"}, "notes_on_the_results": {"notes": ["The plasma frequency is 2.57 eV along c, 1.95 along b and 0.83 along a, with a root mean square of 1.92. On their own k-mesh, these sums have 0.71 states per eV and atom at the Fermi level.", "The resistivity times λ is 16.1 × 10⁻¹⁶ Ω m² along c, 22.7 along b and 104 along a, with a harmonic mean of 25.9."]}, "run_times": {"this_property": ["r²SCAN single point with band energies, 12 runs (24 atoms, 256 k-points, spin-polarised): from 1.8 min (bands at 50 k-points) to 4.7 min (bands at 244 k-points) on 16 vCPUs (AMD EPYC), summing to 45 min.", "BoltzTraP2, band interpolation and Boltzmann transport, 4 runs (24 atoms, 32 bands): from 4 s (50 irreducible k-points) to 8 s (732 irreducible k-points) on 4 vCPUs (Intel Xeon), summing to 21 s.", "Together these used 12 vCPU-hours."]}}